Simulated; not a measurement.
{"formula": "LiSrC3O3N3", "space_group": "C2/c", "property": "electric field gradients and quadrupole couplings", "method": {"name": "r²SCAN", "program": "dft", "known_error": "In our tests on 74 crystals, 83 quadrupole couplings of various elements lay typically 10% from the measured ones, and within 25% four times in five, though small ones can be far off."}, "notes": ["The gradients are for atoms at rest. Vzz is the tensor's principal value of largest size. A coupling is the size of eQVzz/h, for the isotope's tabulated quadrupole moment Q (Stone, IAEA, INDC(NDS)-0833, 2021). A site's number counts its element's sites in the structure's order.", "The remaining notes are on the crystal's structure and ground state.", "The gap in r²SCAN is typically 20 to 30% too narrow, by our tests."], "caution": "Some of these results are doubtful; see the notes after them.", "values": {"sites": {"Li": {"Vzz_1e21_V_per_m2": 0.133, "asymmetry": 0.97, "isotope": "7Li", "quadrupole_coupling_size_MHz": 0.129, "highest_NQR_line_MHz": 0.074}, "Sr": {"Vzz_1e21_V_per_m2": 5.13, "asymmetry": 0.84, "isotope": "87Sr", "quadrupole_coupling_size_MHz": 37.8, "highest_NQR_line_MHz": 5.93}, "C1": {"Vzz_1e21_V_per_m2": 3.23, "asymmetry": 0.14}, "C2": {"Vzz_1e21_V_per_m2": 3.18, "asymmetry": 0.16}, "C3": {"Vzz_1e21_V_per_m2": 3.13, "asymmetry": 0.13}, "O1": {"Vzz_1e21_V_per_m2": -12.0, "asymmetry": 1.0, "isotope": "17O", "quadrupole_coupling_size_MHz": 7.4, "highest_NQR_line_MHz": 1.96}, "O2": {"Vzz_1e21_V_per_m2": 12.2, "asymmetry": 0.97, "isotope": "17O", "quadrupole_coupling_size_MHz": 7.57, "highest_NQR_line_MHz": 2.01}, "O3": {"Vzz_1e21_V_per_m2": 12.3, "asymmetry": 0.98, "isotope": "17O", "quadrupole_coupling_size_MHz": 7.63, "highest_NQR_line_MHz": 2.02}, "N1": {"Vzz_1e21_V_per_m2": -5.41, "asymmetry": 0.95, "Vzz_axis": "at 58° to its shortest bond (to C)", "isotope": "14N", "quadrupole_coupling_size_MHz": 2.68, "highest_NQR_line_MHz": 2.64}, "N2": {"Vzz_1e21_V_per_m2": 5.47, "asymmetry": 0.81, "Vzz_axis": "at 32° to its shortest bond (to C)", "isotope": "14N", "quadrupole_coupling_size_MHz": 2.7, "highest_NQR_line_MHz": 2.57}, "N3": {"Vzz_1e21_V_per_m2": -5.52, "asymmetry": 0.88, "Vzz_axis": "at 58° to its shortest bond (to C)", "isotope": "14N", "quadrupole_coupling_size_MHz": 2.73, "highest_NQR_line_MHz": 2.65}}}, "structure": {"cell": {"a": 11.679, "b": 6.806, "c": 12.407, "beta": 102.87}, "sites": [["Li", "8f", 0.1471, 0.132, 0.0729], ["Sr", "8f", 0.1691, 0.1026, 0.3439], ["C", "8f", 0.0203, 0.2126, 0.6273], ["C", "8f", 0.0786, 0.4669, 0.1518], ["C", "8f", 0.1162, 0.4617, 0.9148], ["O", "8f", 0.042, 0.0277, 0.6392], ["O", "8f", 0.164, 0.3435, 0.1784], ["O", "8f", 0.2221, 0.4758, 0.4471], ["N", "8f", 0.0324, 0.4012, 0.381], ["N", "8f", 0.093, 0.2659, 0.915], ["N", "8f", 0.1082, 0.3414, 0.6582]], "relaxed_in": "r²SCAN", "starting_structure": "a measured one from the Crystallography Open Database"}, "ground_state": {"method": "r²SCAN", "program": "dft", "energy_above_hull_meV_per_atom": 0, "magnetic_order": "none"}, "notes_on_the_results": {"notes": ["By Löwdin's projections, N1's p orbital along the axis of Vzz holds 1.54 electrons, and the two across it 1.25 each on average; N2's p orbital along the axis of Vzz holds 1.13 electrons, and the two across it 1.48 each on average; N3's p orbital along the axis of Vzz holds 1.53 electrons, and the two across it 1.25 each on average. These counts move charge from anions to cations, so they compare only between sites with like neighbours, and to about 0.03 electron. In our tests such counts followed large changes of a gradient, but not always those of about 10%.", "Where the asymmetry is near 1, Vzz's sign and axis say little."]}, "run_times": {"this_property": ["r²SCAN single point with electric field gradients (44 atoms, 96 k-points): 17 s on 16 vCPUs (AMD EPYC).", "r²SCAN single point (44 atoms, 96 k-points): 24 s on 16 vCPUs (AMD EPYC).", "Together these used 11 vCPU-minutes."]}}